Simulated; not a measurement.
{"material": "amorphous SiO₂/largely crystalline HfO₂ with an oxide layer of 50% Dy and 50% Y", "family": "dipole layers between amorphous silica and largely crystalline hafnia", "design": {"dopant": "Dy", "codopant": "Y", "share": 50}, "added_cations_1e14_per_cm2": {"Dy": 3.63, "Y": 3.63}, "method": "Learned potentials made this structure. NEP89 quenched the two films, and PET-MAD relaxed them, and then, with every mass set to 25 u, melted the middle of the stack at 5000 K, held it at 3200 K for 4.5 ps, cooled it to 1400 K in 9 ps and then to 100 K, and relaxed it. r²SCAN in our DFT code at 500 eV (PAW, Γ point, dipole correction) then relaxed it for up to 12 steps, towards 0.12 eV/Å. Atoms tagged 0 stayed where the potentials put them, and those tagged 2 moved as one body. The undoped stacks' and crystalline oxides' values were calculated beforehand in our DFT code, with the same PAW files. A threshold shift is the vacuum step of a blank, which is the same stack with a layer of HfO₂, less this stack's. The learned potential is poor for open 4f shells, so it melted Y in place of Dy, and only the DFT relaxation tells the two apart. There Dy is trivalent, with its 4f electrons held in the core, so their levels are left out of the gap.", "check_against_measurements": "This method missed its check: for six elements, differences between mean shifts were 0.32 V off, where 0.25 was allowed and predicting no change gives 0.44. That supports a large change's direction, and not its size. The other quantities are unchecked. Measured with Dy alone, in other stacks: about −0.25 V from a 1 nm cap, of which an unknown share reached the interface (Van Elshocht et al., Journal of Vacuum Science and Technology B 27, 209, 2009). Measured with Y alone, in other stacks: −0.14 V for 0.1 nm of its oxide, and −0.22 V for 0.7 nm (Zheng et al., IEEE Transactions on Electron Devices, 2022).", "limits": "There is no silicon channel, gate metal or fixed charge, and the layer was put at the interface by hand. The potentials have no explicit long-range electrostatics. PET-MAD's energies favour large dipoles more than r²SCAN's do, so it probably exaggerates differences between layers. The slab's free faces can set its gap. The melt's height is fixed by an assumed volume for each oxide, which the added thickness mostly repeats.", "note": "This is one small glass. Its step scatters from glass to glass by 0.6 to 1.2 V, depending on the layer, so only the mean of many is a prediction. A state's shares are as our DFT code divides it among the atoms, and another division would give other shares.", "caution": "Some of these results are doubtful; see the notes after them.", "zero_of_the_shifts": "The blank only adds HfO₂ to HfO₂, which should shift nothing, yet its vacuum step lies 0.26 ± 0.05 V from that of the stack with no layer, for an unknown cause. So the zero of these shifts is unsure by about that much, and those from the blank were mostly more negative than the measured ones.", "threshold_shift_of_all_cells_V": {"mean": -0.301, "standard_error": 0.07, "cells": 128, "mean_from_the_stack_with_no_layer": -0.036}, "r2SCAN": {"vacuum_step_hafnia_less_silica_eV": 0.148, "slab_gap_eV": 4.095, "highest_filled_state_shares": {"Si": 0.0, "O": 0.95, "Hf": 0.04, "Dy": 0.0, "Y": 0.01}, "lowest_empty_state_shares": {"Si": 0.05, "O": 0.55, "Hf": 0.22, "Dy": 0.03, "Y": 0.14}, "threshold_shift_V": -0.545, "largest_force_left_eV_per_angstrom": 0.12, "dopants": {"Dy": {"effective_coordination_number": 6.01, "oxygen_bond_angstrom": 2.281, "share_of_its_oxygens_on_Si": 0.61, "share_of_its_oxygens_on_Hf": 0.52}, "Y": {"effective_coordination_number": 5.55, "oxygen_bond_angstrom": 2.287, "share_of_its_oxygens_on_Si": 0.45, "share_of_its_oxygens_on_Hf": 0.65}}, "Si_O_Si_bridges": 39, "oxygens_on_one_Si": 18, "O_O_bonds": 0}, "structure_from_the_learned_potentials": {"cell_angstrom": [10.5, 10.5, 30.0], "elements": "Si O O Si Si Si Si O O Si Si O Si O O O O O O Si O O Si O O O O Si O Si O Si O O O O O O Si O O O Si O Si O Si Si O Si O Si Si O O Si O O O O O O O Si O Si O O O O O O O O O O Hf O O O O O O Hf Hf O Hf Hf Hf Hf O Hf O O Hf Hf Hf O O O O O O Hf Hf O O O O O O O Hf O O Hf O O O O O Hf O Hf O O O O O O O Hf O Hf O Hf Hf O O O Hf O Hf Hf Dy Y O Y O Dy O O O O O Dy O Dy O O O Y Y O", "tags": "11100111110010101000110110011010100010101011100001110010100110110111010111121121121111111211121121112122112111212211122121112212122112112111221111111111111111111111", "positions_angstrom": [[3.068, 7.558, 14.829], [1.578, 5.604, 10.909], [3.773, 2.365, 12.587], [3.596, 3.694, 6.546], [5.059, 10.08, 8.365], [6.365, 4.341, 14.896], [3.101, 5.478, 11.435], [9.303, 0.968, 11.714], [5.966, 4.273, 16.458], [1.714, 9.625, 13.054], [6.963, 6.134, 8.133], [6.933, 4.547, 8.423], [9.719, 9.981, 11.11], [4.485, 0.013, 5.155], [3.954, 4.334, 10.631], [4.47, 0.942, 7.669], [1.961, 6.489, 15.323], [0.477, 1.61, 7.812], [4.698, 9.013, 7.218], [1.615, 8.083, 7.004], [2.826, 4.846, 12.931], [10.112, 5.695, 9.291], [4.222, 6.594, 6.498], [10.246, 3.689, 11.212], [7.63, 3.489, 10.954], [10.227, 4.294, 7.155], [6.672, 10.283, 8.532], [2.827, 1.453, 11.589], [2.908, 10.389, 12.088], [5.058, 1.201, 6.152], [9.937, 2.678, 13.552], [3.952, 9.093, 5.754], [10.18, 10.429, 9.645], [4.401, 7.62, 5.218], [2.312, 8.982, 5.795], [0.42, 6.954, 6.932], [3.868, 6.833, 11.38], [8.428, 6.353, 7.43], [4.157, 3.139, 9.557], [5.656, 6.439, 7.241], [0.442, 9.422, 12.054], [4.059, 3.789, 8.093], [6.112, 10.446, 13.684], [3.269, 1.861, 10.096], [7.179, 3.251, 9.406], [4.502, 2.638, 5.701], [7.608, 0.792, 7.633], [0.862, 3.185, 7.63], [8.03, 2.126, 8.504], [7.802, 7.398, 11.055], [10.046, 0.436, 16.95], [0.543, 4.675, 10.134], [9.959, 5.845, 7.671], [2.048, 3.235, 6.529], [8.575, 8.86, 10.952], [10.395, 0.1, 8.066], [7.094, 6.967, 9.594], [1.39, 3.783, 9.056], [3.802, 5.15, 5.897], [4.392, 9.696, 9.724], [1.306, 1.798, 11.847], [8.996, 0.065, 7.204], [1.39, 10.373, 14.42], [3.505, 3.614, 13.69], [0.916, 9.347, 7.805], [10.281, 2.223, 12.07], [5.684, 2.592, 9.784], [6.577, 7.673, 12.143], [6.688, 1.162, 6.317], [2.48, 8.21, 13.41], [2.917, 7.122, 7.413], [8.754, 6.33, 11.772], [1.79, 1.182, 20.317], [4.076, 2.752, 20.487], [6.478, 1.626, 19.823], [6.814, 0.337, 24.845], [1.435, 4.719, 16.185], [0.448, 6.515, 19.878], [8.744, 6.114, 23.205], [1.154, 3.973, 20.34], [2.707, 3.122, 14.965], [10.008, 4.073, 22.464], [4.761, 2.055, 17.764], [0.456, 1.151, 18.612], [4.478, 5.211, 18.199], [2.329, 0.652, 17.694], [4.974, 8.332, 17.278], [10.082, 4.418, 18.982], [0.272, 2.517, 21.529], [5.342, 5.914, 23.714], [10.181, 10.028, 19.99], [5.612, 2.305, 21.812], [9.929, 4.776, 15.158], [3.654, 9.505, 23.673], [6.346, 10.0, 20.024], [10.363, 5.993, 21.826], [7.68, 7.692, 22.499], [6.096, 4.392, 19.284], [8.454, 4.005, 17.651], [5.554, 10.066, 16.447], [6.726, 4.915, 24.689], [5.09, 4.06, 13.88], [0.446, 7.615, 22.969], [5.574, 9.956, 23.654], [7.036, 6.061, 19.962], [6.639, 8.224, 20.841], [7.488, 2.78, 22.755], [6.415, 6.033, 21.95], [9.769, 2.364, 19.722], [3.502, 5.446, 19.93], [2.066, 2.577, 22.59], [1.198, 8.559, 18.455], [2.818, 0.649, 22.417], [6.14, 7.984, 23.825], [8.785, 5.037, 20.44], [9.692, 8.26, 18.963], [3.449, 7.0, 17.814], [6.459, 0.369, 22.038], [4.7, 4.201, 22.692], [7.176, 5.757, 14.506], [3.588, 6.645, 24.217], [2.974, 4.21, 21.512], [7.46, 3.326, 14.205], [2.315, 7.168, 19.489], [8.623, 9.371, 23.116], [9.967, 0.905, 22.56], [4.735, 9.671, 18.83], [8.979, 2.501, 24.794], [5.788, 6.831, 18.486], [1.915, 5.74, 22.182], [4.534, 1.391, 23.241], [3.648, 1.097, 19.275], [9.207, 7.782, 21.058], [8.256, 1.03, 23.675], [8.42, 6.727, 18.622], [10.248, 9.416, 21.953], [8.38, 4.156, 23.89], [4.186, 0.2, 20.996], [3.009, 8.03, 21.079], [2.968, 4.37, 17.315], [2.538, 7.773, 22.972], [1.533, 9.704, 22.721], [6.702, 2.762, 18.098], [6.337, 7.703, 14.25], [4.633, 8.764, 11.542], [1.028, 9.325, 16.399], [4.559, 6.904, 14.793], [8.662, 6.177, 16.563], [5.566, 1.305, 14.368], [6.179, 2.474, 12.319], [5.011, 9.229, 13.726], [7.403, 9.627, 14.294], [0.476, 2.978, 17.404], [7.813, 9.528, 18.748], [7.597, 1.617, 16.751], [7.846, 9.903, 16.573], [0.263, 5.642, 17.497], [9.345, 2.599, 15.89], [6.811, 7.786, 16.22], [6.233, 0.348, 12.114], [9.566, 8.273, 16.786], [8.993, 4.713, 13.123], [4.023, 1.002, 15.982], [3.215, 8.797, 15.931]]}, "structure_after_r2SCAN": {"cell_angstrom": [10.5, 10.5, 30.0], "elements": "Si O O Si Si Si Si O O Si Si O Si O O O O O O Si O O Si O O O O Si O Si O Si O O O O O O Si O O O Si O Si O Si Si O Si O Si Si O O Si O O O O O O O Si O Si O O O O O O O O O O Hf O O O O O O Hf Hf O Hf Hf Hf Hf O Hf O O Hf Hf Hf O O O O O O Hf Hf O O O O O O O Hf O O Hf O O O O O Hf O Hf O O O O O O O Hf O Hf O Hf Hf O O O Hf O Hf Hf Dy Y O Y O Dy O O O O O Dy O Dy O O O Y Y O", "tags": "11100111110010101000110110011010100010101011100001110010100110110111010111121121121111111211121121112122112111212211122121112212122112112111221111111111111111111111", "positions_angstrom": [[3.063, 7.739, 14.738], [1.602, 5.664, 10.817], [3.722, 2.401, 12.52], [3.596, 3.694, 6.546], [5.059, 10.08, 8.365], [6.323, 4.491, 14.752], [3.097, 5.487, 11.396], [9.272, 1.018, 11.688], [5.915, 4.45, 16.307], [1.681, 9.699, 12.927], [6.963, 6.134, 8.133], [6.933, 4.547, 8.423], [9.669, 10.034, 11.079], [4.485, 0.013, 5.155], [3.96, 4.319, 10.634], [4.47, 0.942, 7.669], [1.923, 6.709, 15.206], [0.477, 1.61, 7.812], [4.698, 9.013, 7.218], [1.615, 8.083, 7.004], [2.738, 4.87, 12.881], [10.102, 5.712, 9.28], [4.222, 6.594, 6.498], [10.237, 3.756, 11.18], [7.659, 3.544, 10.916], [10.227, 4.294, 7.155], [6.672, 10.283, 8.532], [2.781, 1.509, 11.506], [2.848, 10.443, 11.948], [5.058, 1.201, 6.152], [9.906, 2.748, 13.499], [3.952, 9.093, 5.754], [10.189, 10.476, 9.637], [4.401, 7.62, 5.218], [2.312, 8.982, 5.795], [0.42, 6.954, 6.932], [3.92, 6.801, 11.335], [8.428, 6.353, 7.43], [4.168, 3.145, 9.544], [5.656, 6.439, 7.241], [0.385, 9.418, 11.988], [4.059, 3.789, 8.093], [6.116, 10.57, 13.536], [3.253, 1.879, 10.018], [7.192, 3.26, 9.39], [4.502, 2.638, 5.701], [7.608, 0.792, 7.633], [0.862, 3.185, 7.63], [8.03, 2.126, 8.504], [7.748, 7.49, 10.985], [10.03, 0.663, 16.784], [0.552, 4.707, 10.106], [9.959, 5.845, 7.671], [2.048, 3.235, 6.529], [8.51, 8.947, 10.868], [10.395, 0.1, 8.066], [7.059, 7.011, 9.543], [1.39, 3.783, 9.056], [3.802, 5.15, 5.897], [4.344, 9.712, 9.697], [1.26, 1.854, 11.747], [8.996, 0.065, 7.204], [1.362, 10.491, 14.257], [3.475, 3.653, 13.614], [0.916, 9.347, 7.805], [10.249, 2.278, 12.029], [5.695, 2.612, 9.772], [6.517, 7.776, 12.043], [6.688, 1.162, 6.317], [2.529, 8.326, 13.262], [2.917, 7.122, 7.413], [8.714, 6.439, 11.691], [1.784, 1.429, 20.128], [4.054, 2.973, 20.305], [6.473, 1.862, 19.631], [6.815, 0.6, 24.64], [1.397, 4.894, 16.03], [0.436, 6.754, 19.685], [8.745, 6.376, 23.0], [1.138, 4.227, 20.141], [2.728, 3.139, 14.903], [10.009, 4.336, 22.259], [4.747, 2.227, 17.567], [0.445, 1.364, 18.456], [4.476, 5.443, 18.003], [2.312, 0.849, 17.513], [5.006, 8.537, 17.12], [10.051, 4.642, 18.801], [0.271, 2.777, 21.343], [5.342, 6.176, 23.51], [10.156, 10.276, 19.785], [5.615, 2.575, 21.616], [9.919, 4.954, 14.978], [3.655, 9.768, 23.468], [6.331, 10.246, 19.838], [10.364, 6.25, 21.636], [7.681, 7.954, 22.294], [6.081, 4.607, 19.103], [8.436, 4.21, 17.442], [5.607, 10.222, 16.237], [6.727, 5.178, 24.484], [5.043, 4.167, 13.75], [0.447, 7.877, 22.764], [5.575, 10.219, 23.45], [7.031, 6.269, 19.773], [6.631, 8.482, 20.649], [7.489, 3.043, 22.55], [6.424, 6.283, 21.744], [9.76, 2.599, 19.538], [3.49, 5.662, 19.722], [2.067, 2.839, 22.385], [1.193, 8.783, 18.304], [2.819, 0.911, 22.213], [6.14, 8.247, 23.62], [8.763, 5.257, 20.256], [9.685, 8.471, 18.786], [3.454, 7.238, 17.639], [6.46, 0.632, 21.833], [4.701, 4.463, 22.487], [7.127, 5.893, 14.345], [3.588, 6.908, 24.012], [2.976, 4.46, 21.324], [7.422, 3.467, 14.098], [2.313, 7.382, 19.314], [8.623, 9.634, 22.911], [9.967, 1.168, 22.355], [4.735, 9.902, 18.621], [8.98, 2.763, 24.59], [5.8, 7.044, 18.304], [1.916, 6.002, 21.978], [4.535, 1.654, 23.036], [3.638, 1.316, 19.085], [9.205, 8.037, 20.862], [8.257, 1.292, 23.471], [8.438, 6.92, 18.429], [10.248, 9.68, 21.764], [8.381, 4.419, 23.685], [4.196, 0.422, 20.793], [3.038, 8.263, 20.876], [2.964, 4.623, 17.115], [2.538, 8.035, 22.768], [1.534, 9.966, 22.516], [6.674, 2.962, 17.91], [6.335, 7.848, 14.143], [4.513, 8.781, 11.521], [1.024, 9.543, 16.264], [4.552, 7.076, 14.725], [8.682, 6.396, 16.37], [5.586, 1.437, 14.22], [6.136, 2.584, 12.241], [5.003, 9.374, 13.62], [7.418, 9.751, 14.108], [0.482, 3.203, 17.235], [7.78, 9.726, 18.547], [7.574, 1.796, 16.606], [7.882, 10.094, 16.383], [0.257, 5.853, 17.313], [9.326, 2.781, 15.773], [6.868, 7.948, 16.064], [6.207, 0.475, 11.969], [9.584, 8.487, 16.607], [8.947, 4.802, 13.005], [4.0, 1.117, 15.816], [3.215, 9.027, 15.777]]}, "notes_on_the_results": {"known_limit": "Where our DFT code holds a lanthanide's 4f shell in the core, it uses pslibrary's PAW files with an added f projector. That projector was set by agreement with VASP, so a repeat in VASP isn't wholly independent. "}, "run_times": ["melt and quench of 2 cells with the learned potential PET-MAD, 64 runs (164 atoms): 2,441 to 5,552 s each on 4 vCPUs (AMD EPYC, Intel Xeon).", "r²SCAN relaxation in our DFT code, 128 runs (164 atoms): 108 to 2,228 s each on 16 vCPUs (AMD EPYC, Intel Xeon).", "HSE06 single point in our DFT code, 4 runs (164 atoms): 458 to 1,429 s each on 16 vCPUs (AMD EPYC, Intel Xeon)."]}